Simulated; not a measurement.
{"formula": "In2AsP", "space_group": "R3m", "property": "point defect", "of": {"defect": "As vacancy"}, "method": {"name": "DD-RSH-CAM supercell at one k-point, with the atoms held where r²SCAN+rVV10 left them after a search in PBEsol, and corrected for its size", "program": "VASP 6.6.1, with our DFT code for the band gap and the permittivities, and pydefect 0.10.1 for the correction", "known_error": "Seven anion vacancies' levels were 0.2 eV from measured ones on average."}, "notes": ["VASP then ran DD-RSH-CAM on four of the defect's structures and on the perfect cell, with the atoms held. Those are the states that were stable in r²SCAN or might become so, and the hybrid hasn't tested any other charge. The valence-band top is the perfect cell's highest level, moved by r²SCAN's step from its k-point to the true top, and the gap of 0.9 eV is DD-RSH-CAM's by our DFT code. DD-RSH-CAM's share of exact exchange falls from 100% at short range to 9% at long range, which is the inverse of the crystal's electronic permittivity, and is half way between at 0.4 Å."], "caution": "Some of these results are doubtful; see the notes after them.", "values": {"host_band_gap_eV": 0.87, "stable_charges": [3, 1, -1], "further_charges_may_be_stable": true, "transition_levels": [{"charges": "+3/+1", "above_valence_band_eV": 0.02, "below_conduction_band_eV": 0.85}, {"charges": "+1/-1", "above_valence_band_eV": 0.75, "below_conduction_band_eV": 0.12}]}, "structure": {"cell": {"a": 4.23, "c": 20.728}, "sites": [["In", "3a", 0, 0, 0], ["In", "3a", 0, 0, 0.4955], ["As", "3a", 0, 0, 0.6224], ["P", "3a", 0, 0, 0.1231]], "relaxed_in": "r²SCAN+rVV10", "starting_structure": "a calculated one from the Alexandria database"}, "ground_state": {"method": "r²SCAN+rVV10", "program": "our DFT code", "energy_above_hull_meV_per_atom": 6, "magnetic_order": "none"}, "notes_on_the_results": {"notes": ["Charges from +3 to −3 were calculated, in a supercell of 48 atoms whose images lie 11.2 Å apart. There, at one mean-value k-point, away from Γ, VASP relaxed 19 defect structures with PBEsol, and then, with r²SCAN+rVV10, the best at each charge that the defect held. A relaxation stops, often at its first step in the second functional, once it is predicted to gain under 4 meV more in the first or 8 meV in the second, and that gain is counted. One that runs out of steps may have up to 50 meV left. The size correction (after Kumagai and Oba) uses a static permittivity of 13.9 to 14.0 by axis. Across a direct gap of only 0.54 eV that permittivity may be too large, and so the correction too small.", "As the Fermi level rises through the gap, the defect's charge goes from +3 to +1, then −1. (+3/+1) lies 0.02 eV above the valence-band top and 0.85 eV below the conduction-band bottom. It takes more than one electron at once (negative U), and there the charge +2 lies at most 0.02 eV higher (as +1 with a free hole). (+1/−1) lies 0.75 eV above the valence-band top and 0.12 eV below the conduction-band bottom. It takes more than one electron at once, but there the charge 0 lies 0.01 eV higher, so near that a negative U isn't shown.", "Counting from the valence-band top, the study from r²SCAN+rVV10's energies, in HSE06's gap of 0.8 eV, has (+1/0) at 0.58 eV; (0/−1) at 0.62 eV. That puts (+1/0) 0.25 eV and (0/−1) 0.21 eV below HSE06's conduction-band bottom.", "At a charge of +3, its 4 nearest In (at first 2.61 Å away) move about 0.45 Å outwards. At a charge of +1, its 4 nearest In (at first 2.61 Å away) move by up to 0.4 Å outwards and 0.5 Å inwards. At a charge of −1, its 4 nearest In (at first 2.61 Å away) move about 0.45 Å inwards.", "That near the valence-band top, and at so high a charge, (+3/+1) may not lie in the gap at all, given the error of the correction for the cell's size.", "Another form of this crystal is 4 meV per atom lower, so this one may be unstable to a distortion that this supercell can't hold.", "The remaining notes are on the crystal's structure and ground state.", "At its size, the gap in r²SCAN+rVV10 is typically 20 to 40% too narrow, by our tests, and can be under half the real one."]}, "run_times": {"this_property": ["Our DFT code, r²SCAN DFPT permittivity and Born charges with their ground state (4 atoms, 392 k-points, further k-points of its own for the field's response): 36 s on 16 vCPUs (AMD EPYC).", "Our DFT code, RPA@r²SCAN dielectric matrix at one q-point with its ground state (4 atoms, 4 k-points, 961 empty bands, 150 eV screening cutoff): 8 s on 16 vCPUs (AMD EPYC).", "Our DFT code, DD-RSH-CAM single point (4 atoms, 196 k-points): 30 s on 16 vCPUs (AMD EPYC).", "Our DFT code, DD-RSH-CAM's screened stand-in single point with band energies (4 atoms, 196 k-points, bands at 2 k-points): 56 s on 16 vCPUs (AMD EPYC).", "Our DFT code, r²SCAN single point, 2 runs (4 atoms): 6 s (108 k-points) and 7 s (392 k-points) on 4 vCPUs (AMD EPYC).", "Our DFT code, r²SCAN single point with band energies, 5 runs (4 atoms): from 6 s (242 k-points, bands at 19 k-points) to 13 s (242 k-points, bands at 150 k-points) on 4 vCPUs (AMD EPYC), summing to 38 s.", "Our DFT code, HSE06 single point with band energies (4 atoms, 196 k-points, bands at 2 k-points): 26 s on 16 vCPUs (AMD EPYC).", "Our DFT code, r²SCAN DFPT Γ-point phonons, permittivity and Born charges with their ground state (4 atoms, 392 k-points, further k-points of its own for the field's response): 47 s on 16 vCPUs (AMD EPYC).", "pydefect, finite-size charge corrections, 25 runs: 2 to 3 s each on 4 vCPUs, summing to 65 s.", "Its runs, timed or not, include those on the perfect crystal, and the semilocal search for the defect's structures."]}}